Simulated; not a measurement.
{"material": "amorphous Ti₇₉Ta₂₁ oxide", "family": "optical oxide films and glasses", "design": {"base": "Ti", "second": "Ta", "second_percent": 21, "third": null, "third_percent": 0, "fourth": null, "fourth_percent": 0}, "nominal_atomic_percent": {"O": 67.79, "Ta": 6.76, "Ti": 25.44}, "method": "The learned potential PET-MAD-S 1.6 cooled 6 melts of about 99 atoms (starting temperature 2800 to 3300 K) at 61 to 73 K/ps, with its pressure corrected to DFT's, to 45% of their starting temperature, and then to 300 K in a few ps. r²SCAN+rVV10 then relaxed each glass's atoms and volume at 0 K. Springs kept the hot anions from pairing. So fast a quench leaves more disorder than a real glass has, and the composition may really crystallise or unmix. VASP then calculated the cells in r²SCAN+rVV10 at one k-point, without spin. A cell counts as relaxed if no force is over 0.15 eV/Å. A learned potential proposes how the ions follow a strain or a field, and directions in which it slides are pinned. That can leave one cell's modulus a fifth too high. The moduli are Voigt's averages, an upper bound. Neighbours are counted within 1.32 times the cation's usual distance to its three nearest anions, and their means are over the cations. The mean bond length averages each kind of bond's median. The formation energy is from the elements' crystals and molecules, whose runs had their own cutoff and k-meshes, with no correction. The electrons' responses are plain r²SCAN's. The spectrum is of independent electrons on a finer mesh, with the empty bands raised by HSE06's shift. Tauc's line is fitted where α is 30,000 to 200,000 per cm, and no gap is given where it ends well below the cells' lowest transitions. The index is at 633 nm, from ε∞ in a finite field, with that spectrum's dispersion.", "check_against_measurements": {"summary": "Against measurements on dense films and bulk glasses of oxides and oxynitrides, this method's mean error, and its root-mean-square error in a change, were: density 1% low and 5% (45 cases); Young's modulus 18% low and 21% (29 cases); index 1% high and 3% (34 cases); dielectric constant κ 3% low and 37% (76 cases); Tauc gap 13% low and 23% (31 cases, and 1 with no value). Over amorphous materials of all sorts, they were 1% high and 2% for 50 bond lengths, and 1% high and 13% for 53 coordination numbers. No formation energy or thermal conductivity was compared.", "properties": {"density": {"bar": "met", "least_change_taken_as_resolved": "12%"}, "Young's modulus": {"bar": "missed, with an error in a change of 21% (23% among films), against a bar of 11% and 64% for predicting no change", "least_change_taken_as_resolved": "26%"}, "refractive index": {"bar": "missed, with an error in a change of 4.1% among films, against a bar of 3.5% and 19% for predicting no change", "least_change_taken_as_resolved": "7%"}, "dielectric constant κ": {"bar": "missed, with an error in a change of 37% (45% among films), against a bar of 15% and 90% for predicting no change", "least_change_taken_as_resolved": "57%"}, "Tauc gap": {"bar": "missed, with an error in a change of 23%, against a bar of 9% and 39% for predicting no change", "least_change_taken_as_resolved": "26%"}, "mean bond length": {"bar": "missed, with an error in a change of 2.7% among films, against a bar of 2% and 22% for predicting no change", "least_change_taken_as_resolved": "4%"}, "mean coordination number": {"bar": "missed, with an error in a change of 13% (15% among films), against a bar of 10% and 69% for predicting no change", "least_change_taken_as_resolved": "17%"}}}, "density_g_per_cm3": {"mean": 4.977, "standard_error": 0.072, "cells": 6}, "youngs_modulus_gpa": {"mean": 116.989, "standard_error": 5.22, "cells": 6}, "refractive_index": {"mean": 2.392, "standard_error": 0.009, "cells": 4}, "static_dielectric_constant": {"mean": 29.989, "standard_error": 0.654, "cells": 4}, "tauc_gap_ev": {"mean": 4.042, "standard_error": 0.029, "cells": 4}, "mean_coordination": {"mean": 5.729, "standard_error": 0.041, "cells": 6}, "mean_bond_length_angstrom": {"mean": 1.947, "standard_error": 0.006, "cells": 6}, "formation_energy_ev_per_atom": {"mean": -3.231, "standard_error": 0.005, "cells": 6}, "reuss_lower_bound_on_youngs_modulus_gpa": 101.966, "neighbours": {"O": {"Ta": {"number": 0.584, "median_distance_angstrom": 1.977}, "Ti": {"number": 2.139, "median_distance_angstrom": 1.939}}, "Ta": {"O": {"number": 5.9, "median_distance_angstrom": 1.977}}, "Ti": {"O": {"number": 5.684, "median_distance_angstrom": 1.939}}}, "spectrum": {"note": "Near and below the gap it includes the defect states that so fast a quench leaves.", "photon_energy_ev": [3.0, 3.5, 4.0, 4.5, 5.0, 5.5, 6.0, 6.5, 7.0], "epsilon_2": [0.0, 0.0, 0.008, 1.19, 4.526, 6.726, 7.049, 6.599, 6.107]}, "notes_on_the_results": {"remarks": ["HSE06's highest filled and lowest empty levels at Γ, which may be a defect's, lie 4.19, 4.06, 4.08, 4.15 eV apart in the cells. It puts the six levels on each side of the gap 1.18 eV further apart, on average, than r²SCAN does.", "Tauc's line is fitted to the cells' mean r²SCAN spectrum of independent electrons, raised by that much, where α is 30,000 to 200,000 cm⁻¹. α first reaches 10,000 cm⁻¹ at 4.20 eV and 100,000 cm⁻¹ at 4.55 eV.", "The cells' own indices are 2.401, 2.391, 2.411, 2.367, and those cells' mean density is 5.014 g/cm³."]}, "run_times": ["melt and quench on the learned potential PET-MAD-S 1.6 (with VASP's single points, to correct its pressure), 6 runs (96 to 103 atoms): 4,064 to 11,434 s each on 4 vCPUs (AMD EPYC, Intel Xeon).", "r²SCAN+rVV10 relaxation in VASP, 6 runs (96 to 103 atoms): 634 to 6,571 s each on 16 vCPUs (AMD EPYC, Intel Xeon).", "r²SCAN response to a field in VASP, 4 runs (96 to 103 atoms): 1,171 to 1,862 s each on 16 vCPUs (AMD EPYC, Intel Xeon).", "r²SCAN+rVV10 force constants in VASP, 4 runs (96 to 103 atoms): 733 to 1,206 s each on 16 vCPUs (AMD EPYC, Intel Xeon).", "r²SCAN+rVV10 elastic constants in VASP, 6 runs (96 to 103 atoms): 985 to 3,272 s each on 16 vCPUs (AMD EPYC).", "HSE06 levels in VASP, 4 runs (96 to 103 atoms): 158 to 501 s each on 16 vCPUs (AMD EPYC, Intel Xeon).", "r²SCAN optical spectrum in VASP, 4 runs (96 to 103 atoms): 568 to 1,203 s each on 16 vCPUs (AMD EPYC)."]}